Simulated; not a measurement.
{"formula": "Sr4Hf3O10", "space_group": "Cmce", "property": "effective masses", "method": {"name": "r²SCAN without spin–orbit coupling or phonons, as the bare bands' conductivity masses, averaged over each edge's carriers at 300 K", "program": "The DFT code and BoltzTraP2 26.3.1", "known_error": "We have no test on bands as narrow as its holes', whose masses depend strongly on the functional, and whose real carriers often hop as small polarons, while in our tests the electrons' masses of 12 semiconductors were 8% off HSE06's."}, "notes": ["A carrier's mass is the harmonic mean over directions.", "The distance to the next band is the least at one k-point, among the states within 0.1 eV of the edge.", "Coordinates of k are in the reciprocal axes of the conventional cell.", "The remaining notes are on the crystal's structure and ground state.", "The gap in r²SCAN is typically 20 to 30% too narrow, by our tests."], "caution": "Some of these results are doubtful; see the notes after them.", "values": {"electron_mass_mₑ": 0.87, "electron_masses_by_direction_mₑ": {"along a": 0.58, "along c": 0.88, "along b": 1.7}, "electron_density_of_states_mass_mₑ": 1.3, "effective_density_of_conduction_states_at_300_K_per_cm3": 3.9e+19, "conduction_bottom_at": "near k = (0, 0.07, 0)", "distance_to_the_next_conduction_band_eV": 0.0, "hole_mass_mₑ": 4.4, "hole_masses_by_direction_mₑ": {"along b": 4.2, "along c": 4.3, "along a": 4.7}, "hole_density_of_states_mass_mₑ": 6.5, "effective_density_of_valence_states_at_300_K_per_cm3": 4.1e+20, "valence_top_at": "zone-boundary point k = (1, 0, 0)", "distance_to_the_next_valence_band_eV": 0.0}, "structure": {"cell": {"a": 29.566, "b": 5.734, "c": 5.734}, "sites": [["Sr", "8d", 0.2943, 0, 0], ["Sr", "8d", 0.4303, 0, 0], ["Hf", "4a", 0, 0, 0], ["Hf", "8d", 0.141, 0, 0], ["O", "8d", 0.0702, 0, 0], ["O", "8d", 0.2114, 0, 0], ["O", "8f", 0, 0.195, 0.305], ["O", "16g", 0.1399, 0.2, 0.7]], "relaxed_in": "r²SCAN", "starting_structure": "a calculated one from the Alexandria database"}, "ground_state": {"method": "r²SCAN", "program": "dft", "energy_above_hull_meV_per_atom": 10, "magnetic_order": "none"}, "notes_on_the_results": {"notes": ["A check of the slopes at some points suggests that the interpolation makes the holes about 11% too heavy.", "The remaining notes are on the crystal's structure and ground state.", "Learned potentials relaxed some other structures of this formula and put them higher, and DFT didn't calculate them, so one may still be lower."]}, "run_times": {"this_property": ["r²SCAN single point with band energies, 6 runs (34 atoms, 20 k-points): from 19 s (bands at 27 k-points) to 74 s (bands at 320 k-points) on 16 vCPUs (AMD EPYC), summing to 5.6 min.", "r²SCAN single point with band energies (34 atoms, 20 k-points, bands at 1 k-point): 18 s on 4 vCPUs (AMD EPYC).", "BoltzTraP2, band interpolation and Boltzmann transport (34 atoms, 22 bands, 633 irreducible k-points): 14 s on 4 vCPUs (Intel Xeon).", "Together these used 91 vCPU-minutes."]}}